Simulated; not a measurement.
{"formula": "Ag2ZnF8", "space_group": "P2_1/c", "property": "lattice thermal conductivity", "of": {"temperature_K": 300}, "method": {"name": "the phonons' Boltzmann equation with three-phonon, four-phonon and isotope scattering, and wave-like tunnelling between branches, on forces from r²SCAN", "program": "The DFT code, phono3py 4.13 and FourPhonon 1.3, with our own scripts for the force constants", "known_error": "In our test of r²SCAN near 300 K on 7 crystals with such strongly damped phonons, it was typically a factor of 1.4 from the measured value, and mostly too low."}, "notes": ["The crystal is taken as perfectly ordered, and any mixing of its elements on one kind of site, as in a solid solution, would usually lower the conductivity, and greatly if their masses differ widely.", "The conductivity is a mean over directions, for the perfect lattice as it is at 0 K, whether or not that survives to this temperature.", "The force constants were fitted to the forces in 70 randomly displaced supercells, with Born charges found by perturbation theory with r²SCAN.", "The strongest bonds set the cubic forces' share, which says little of a loosely held atom.", "The carriers' medians are weighted by the heat that each mode carries, and that of the free path needn't be the product of the other two. These medians follow whichever modes still carry the heat, so more scattering can raise them.", "The carriers' speed along a direction is only its part that way, and the figures that name no direction are of the mean.", "Branches are counted from the lowest at each wavevector.", "The phonons' mesh has 405 wavevectors, and a listed mode's share of the heat is that of all its equivalent wavevectors together. The modes nearest Γ also stand for the longer waves that the mesh misses, so their shares, and those of the lowest frequencies, depend on the mesh. The four-phonon rates are sampled at random, so the lifetime and share of a mode that is scattered mostly that way can be far off.", "Tunnelling between branches is in the conductivity, and is left out of the shares of the heat and of the medians.", "An element's sites are numbered in the order in which the structure lists them.", "Wavevectors q are in the reciprocal axes of the conventional cell.", "The remaining notes are on the crystal's structure and ground state.", "In our tests on oxides and fluorides of Cu or Ag that is beyond divalent, the gap in r²SCAN was typically 45 to 65% narrower than HSE06's, which may itself be too wide."], "caution": "Some of these results are doubtful; see the notes after them.", "values": {"conductivity_W_per_m_K": 1.8, "conductivity_by_axis_W_per_m_K": {"a": 2.3, "b": 1.0, "c": 1.9}, "principal_conductivities_W_per_m_K": [1.0, 1.8, 2.5], "isotopically_pure_conductivity_W_per_m_K": 1.8, "conductivity_in_100_nm_grains_W_per_m_K": 1.5, "conductivity_by_axis_within_one_100_nm_grain_W_per_m_K": {"a": 1.9, "b": 0.86, "c": 1.5}, "frequency_below_which_heat_is_carried_in_100_nm_grains_cm-1": {"50%": 46, "90%": 173}, "percent_of_heat_by_the_lowest_three_branches_in_100_nm_grains": 58, "lattice_thermal_diffusivity_mm2_per_s": 0.68, "isochoric_heat_capacity_MJ_per_m3_K": 2.62, "heat_carriers": {"median_free_path_nm": 12, "median_speed_km_per_s": 1.8, "median_lifetime_ps": 6.5, "percent_of_heat_capacity_that_carries_half_the_heat": 1.0}, "heat_carriers_along_the_best_direction": {"median_speed_km_per_s": 1.5, "median_lifetime_ps": 5.5, "percent_of_heat_capacity_that_carries_half_the_heat": 0.9}, "heat_carriers_along_the_worst_direction": {"median_speed_km_per_s": 1.0, "median_lifetime_ps": 5.8, "percent_of_heat_capacity_that_carries_half_the_heat": 0.7}, "frequency_below_which_heat_is_carried_cm-1": {"50%": 38, "90%": 140}, "percent_of_heat_by_frequency_cm-1": {"0 to 50": 63, "50 to 100": 23, "100 to 150": 5, "150 to 200": 2, "200 to 250": 1, "250 to 300": 0, "over 300": 5}, "percent_of_heat_by_branch": {"1": 21, "2": 26, "3": 18, "4": 6, "5": 3, "6": 2, "7 to 66": 23}, "modes_that_carry_the_most_heat": [{"branch": 2, "at": "q = (1/9, 0, 0)", "equivalent_wavevectors": 2, "frequency_cm-1": 19, "speed_km_per_s": 2.8, "lifetime_ps": 40, "percent_of_heat": 2.8}, {"branch": 2, "at": "q = (0, 0, 1/5)", "equivalent_wavevectors": 2, "frequency_cm-1": 17, "speed_km_per_s": 2.9, "lifetime_ps": 40, "percent_of_heat": 2.7}, {"branch": 3, "at": "q = (1/9, 1/9, 0)", "equivalent_wavevectors": 4, "frequency_cm-1": 31, "speed_km_per_s": 3.3, "lifetime_ps": 12, "percent_of_heat": 2.0}, {"branch": 3, "at": "q = (0, 0, 1/5)", "equivalent_wavevectors": 2, "frequency_cm-1": 26, "speed_km_per_s": 3.9, "lifetime_ps": 16, "percent_of_heat": 1.9}, {"branch": 3, "at": "q = (1/9, 0, 0)", "equivalent_wavevectors": 2, "frequency_cm-1": 28, "speed_km_per_s": 3.8, "lifetime_ps": 15, "percent_of_heat": 1.9}, {"branch": 1, "at": "q = (0, 1/9, 1/5)", "equivalent_wavevectors": 4, "frequency_cm-1": 18, "speed_km_per_s": 2.1, "lifetime_ps": 22, "percent_of_heat": 1.6}, {"branch": 3, "at": "q = (0, 1/9, 1/5)", "equivalent_wavevectors": 4, "frequency_cm-1": 32, "speed_km_per_s": 3.2, "lifetime_ps": 10, "percent_of_heat": 1.6}, {"branch": 2, "at": "q = (1/9, 0, −1/5)", "equivalent_wavevectors": 2, "frequency_cm-1": 14, "speed_km_per_s": 1.8, "lifetime_ps": 52, "percent_of_heat": 1.5}], "heat_capacity_weighted_anharmonic_linewidth_percent_of_frequency": 4.1, "cubic_forces_at_classical_thermal_displacements_percent_of_harmonic": 20, "four_phonon_percent_of_heat_carrying_phonons_scattering": 16, "tunnelling_percent_of_conductivity": 19}, "structure": {"cell": {"a": 5.497, "b": 5.165, "c": 10.981, "beta": 108.86}, "sites": [["Ag", "4e", 0.359, 0.2246, 0.3254], ["Zn", "2a", 0, 0, 0], ["F", "4e", 0.0577, 0.1423, 0.1795], ["F", "4e", 0.1582, 0.1997, 0.4419], ["F", "4e", 0.3353, 0.6925, 0.5319], ["F", "4e", 0.4421, 0.7347, 0.2881]], "relaxed_in": "r²SCAN", "starting_structure": "a guess, made by putting other elements into another crystal's structure, and relaxing or resizing it with learned potentials"}, "ground_state": {"method": "r²SCAN", "program": "dft", "energy_above_hull_meV_per_atom": 0, "magnetic_order": "none"}, "notes_on_the_results": {"notes": ["The direction of the lowest principal value lies along b.", "The conductivity would be 17% higher without four-phonon scattering, and unchanged in the relaxation-time approximation.", "Our own correction for the longest sound waves, which phono3py's mesh samples poorly, gives 10% of the conductivity.", "The grains' walls are taken to scatter every phonon. The conductivity in grains includes 0.35 W/(m K) of tunnelling, which was calculated again with the walls' scattering added to the modes' widths. The values by axis within one grain include tunnelling.", "Tunnelling isn't calculated again for the mean values without four-phonon scattering and with one isotope of each element, but is held at 0.34 W/(m K).", "By the fitted force constants, the lowest optical mode at Γ is 40 cm⁻¹, with 59% of its kinetic energy on Ag and 41% on F (24% on F4 and 11% on F1); and the lowest mode of the waves that double the cell, at q = (0, 0, 1/2), is 29 cm⁻¹, moving the atoms mostly along b, with 50% of its kinetic energy on Ag, 38% on F (11% on F4) and 12% on Zn. Under 40 cm⁻¹ the fit can be off by tens of cm⁻¹, and can hide a weak instability. A mode can be low because its atoms are heavy, so these shares needn't show which atom is held most loosely.", "At 300 K its phonons are strongly damped. Heat then also shifts their frequencies, which is left out, and can change the value by a third or more.", "A separate calculation of its harmonic spectrum, by frozen waves, found no imaginary mode at its own wavevectors."]}, "run_times": {"this_property": ["Drawing of randomly displaced supercells: 2 s on 4 vCPUs (AMD EPYC).", "r²SCAN single point, 74 runs: from 12 s (66 atoms, 12 k-points) to 46 s (110 atoms, 12 k-points) on 16 vCPUs, summing to 28 min.", "r²SCAN DFPT permittivity and Born charges with their ground state (22 atoms, 90 k-points, further k-points of its own for the field's response): 60 s on 16 vCPUs (AMD EPYC).", "phono3py and FourPhonon, phonon Boltzmann transport with three-phonon scattering and randomly sampled four-phonon processes, after a fit of force constants to given forces (22 atoms, 405 three-phonon q-points): 14 min on 16 vCPUs (AMD EPYC).", "Together these used 12 vCPU-hours."]}}